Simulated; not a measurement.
{"material": "amorphous Sb₄₇Se₂₉Te₂₄", "nominal_atomic_percent": {"Sb": 47.0, "Se": 29.0, "Te": 24.0}, "how_its_cells_were_made": "A learned potential (a NEP) cooled 6 melts of about 100 atoms (starting temperature 1200 K) at 0.7 to 2.1 K/ps, under 0.3 GPa, and another, PET-MAD, annealed them. VASP, in r²SCAN+rVV10 without spin, then relaxed each glass's atoms and volume at 0 K. The melts were cooled under a load, which was chosen to bring six trial glasses near their measured densities. So fast a quench leaves more disorder than a real glass has, and the composition may really crystallise or unmix.", "cell": "Number 2 of 6. One cell's values scatter about the glass's.", "atoms_in_the_cell": {"Sb": 48, "Se": 29, "Te": 24}, "structure": {"method": "A learned potential's quench, last relaxed in r²SCAN+rVV10 by our DFT code.", "cubic_cell_side_angstrom": 14.811, "positions_angstrom": {"Sb": [[0.42, 12.12, 6.2], [12.07, 12.65, 8.91], [1.14, 8.77, 14.68], [2.6, 8.42, 8.7], [14.11, 4.1, 5.57], [6.82, 8.1, 11.69], [4.71, 7.53, 3.27], [11.51, 4.92, 11.68], [0.83, 1.15, 14.37], [7.52, 3.9, 12.51], [7.68, 4.94, 1.84], [0.27, 5.06, 9.33], [3.46, 0.09, 5.47], [4.2, 0.88, 11.38], [10.6, 1.49, 1.61], [13.45, 9.0, 11.62], [9.95, 7.56, 14.36], [9.33, 8.27, 3.64], [6.52, 12.15, 12.23], [13.58, 14.35, 7.0], [3.2, 10.78, 14.5], [9.41, 14.11, 13.14], [10.01, 11.59, 7.08], [7.48, 13.44, 4.39], [7.23, 0.89, 8.16], [9.79, 9.34, 8.92], [6.93, 5.65, 5.81], [13.17, 1.23, 2.99], [0.79, 5.13, 13.48], [12.45, 5.79, 2.89], [1.97, 12.69, 2.06], [5.32, 14.34, 2.56], [10.77, 5.29, 7.52], [10.68, 11.48, 1.53], [10.94, 1.28, 9.49], [6.55, 12.76, 0.4], [1.3, 4.3, 2.57], [3.63, 4.14, 7.0], [5.54, 10.2, 1.25], [4.53, 10.04, 12.12], [8.17, 1.44, 4.37], [11.9, 12.57, 13.37], [0.79, 12.71, 11.07], [2.63, 9.02, 4.78], [2.79, 13.06, 7.69], [4.14, 5.3, 10.97], [12.72, 11.82, 3.66], [4.32, 3.5, 0.22]], "Se": [[1.2, 14.02, 4.26], [6.33, 2.25, 6.06], [2.47, 1.66, 1.51], [8.88, 4.92, 4.23], [8.61, 10.66, 2.87], [9.24, 14.39, 10.5], [6.8, 1.65, 2.14], [3.07, 10.7, 10.15], [14.5, 10.6, 13.42], [3.93, 9.74, 6.91], [9.75, 3.5, 10.0], [0.08, 6.67, 2.96], [5.93, 5.49, 13.86], [4.75, 6.99, 9.02], [7.77, 7.51, 1.53], [6.28, 3.97, 10.21], [5.29, 13.64, 10.3], [2.06, 2.22, 6.12], [13.71, 3.24, 7.98], [7.53, 9.71, 13.63], [2.71, 3.31, 12.96], [2.62, 3.61, 9.5], [2.76, 5.71, 0.91], [9.47, 13.9, 1.55], [8.98, 7.17, 7.39], [9.08, 6.52, 11.9], [6.54, 8.16, 5.05], [9.67, 0.95, 7.21], [11.91, 2.96, 4.68]], "Te": [[12.82, 6.96, 13.59], [10.15, 4.82, 0.42], [2.7, 14.05, 13.17], [14.22, 10.83, 8.88], [4.24, 11.25, 3.75], [1.59, 7.26, 11.77], [14.15, 3.38, 11.54], [11.62, 9.94, 5.5], [10.97, 1.62, 13.62], [12.28, 6.64, 9.53], [0.58, 10.22, 2.36], [13.35, 14.34, 11.71], [12.74, 6.6, 5.8], [7.18, 10.07, 9.59], [6.39, 13.25, 6.98], [13.83, 3.55, 1.0], [1.68, 6.11, 6.53], [1.29, 0.07, 9.25], [6.09, 1.38, 13.49], [4.76, 4.81, 4.01], [14.27, 13.79, 0.88], [11.63, 14.13, 4.81], [11.72, 8.45, 2.0], [10.96, 10.48, 11.67]]}}, "density": {"method": "The volume that VASP's r²SCAN+rVV10 gave after the learned potential's quench.", "known_error": "It was about 4% under the measured density in 32 chalcogenide glasses and films.", "g_per_cm3": 5.72}, "thermal_conductivity": {"method": "Calculated by the harmonic theory of Allen and Feldman, in r²SCAN+rVV10 without spin, by our plane-wave PAW DFT code. That relaxed the cell's atoms again at its volume, to 0.003 eV/Å, and found its force constants by perturbation theory, at 300 eV and Γ. They were interpolated to 4×4×4 wavevectors, with the long-ranged forces of the Born charges. A mode's diffusivity sums its couplings to the others by the heat flux, and we gave that sum's delta function a Gaussian's standard deviation of 0.29 meV, which is four spacings of the lower half of the modes. The modes have Bose–Einstein statistics, and the structure is frozen at every temperature. Anharmonicity, the long free paths of sound waves, any electrons' heat and a film's interfaces are left out.", "known_error": "It usually reads low, and it failed its check on changes. For about 35 chalcogenide glasses and films at room temperature, it gave a median of about 0.75 of the measured value, and 0.6 to 1.15 for eight in ten. Most bulk selenides read about 0.7, as did Ge₂Sb₂Te₅, the best-measured film, while one laboratory's films and two Te-rich glasses mostly read high. It followed the changes among bulk Ge–Ga–Se glasses, but among like tellurides it did worse than assuming none. Other temperatures are unchecked, and many such glasses soften or crystallise below 600 K.", "at_300_k_w_per_m_k": 0.182, "along_x_y_and_z_at_300_k_w_per_m_k": [0.174, 0.168, 0.203], "by_temperature_w_per_m_k": {"100 K": 0.167, "150 K": 0.176, "200 K": 0.179, "250 K": 0.181, "300 K": 0.182, "400 K": 0.183, "500 K": 0.183, "600 K": 0.183}}, "dielectric_response": {"method": "Perturbation theory in r²SCAN+rVV10 by our DFT code, on one shifted k-point, with the ions' part from the harmonic modes at Γ. One soft mode can dominate that part in a cell.", "known_error": "These weren't checked against measurements, and defect levels in a quenched cell's gap can inflate them. In 99 chalcogenide cells the electronic constant was a median 6% above that of a method in VASP, and the static one 9%. In this cell, the program warned that the k-points may be too few for this response.", "electronic_dielectric_constant": 17.7, "static_dielectric_constant": 52.3, "mean_born_charges_e": {"Sb": 2.91, "Se": -2.76, "Te": -2.49}}, "notes_on_the_results": {"remarks": ["2 of the 6 melts showed Bragg peaks at first, and ended amorphous only when cooled again, faster."]}, "run_times": ["r²SCAN+rVV10 relaxation, perturbation theory with a field and Allen–Feldman sums in our DFT code (101 atoms): 3,220 s on 16 vCPUs (AMD EPYC)."]}